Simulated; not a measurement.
{"material": "amorphous Si₅₆Mg₃₂Al₁₂ oxide", "nominal_atomic_percent": {"Al": 4.58, "Mg": 12.21, "O": 61.83, "Si": 21.37}, "how_its_cells_were_made": "The learned potential PET-MAD-S 1.6 cooled 6 melts of about 98 atoms (starting temperature 3600 to 4300 K) at 79 to 95 K/ps, with its pressure corrected to DFT's, to 45% of their starting temperature, and then to 300 K in a few ps. VASP, in r²SCAN+rVV10 without spin, then relaxed each glass's atoms and volume at 0 K. Springs kept the hot anions from pairing. So fast a quench leaves more disorder than a real glass has, and the composition may really crystallise or unmix.", "cell": "Number 2 of 6. One cell's values scatter about the glass's.", "atoms_in_the_cell": {"Al": 4, "Mg": 12, "O": 60, "Si": 21}, "structure": {"method": "A learned potential's quench, last relaxed in r²SCAN+rVV10 by our DFT code.", "cubic_cell_side_angstrom": 10.692, "positions_angstrom": {"Al": [[3.95, 9.64, 0.8], [3.22, 3.12, 8.3], [7.69, 8.53, 9.04], [7.79, 3.29, 1.17]], "Mg": [[6.36, 2.91, 4.69], [6.15, 10.37, 7.03], [8.07, 5.65, 10.12], [8.25, 8.22, 1.48], [10.35, 8.21, 4.09], [6.24, 6.41, 4.08], [5.46, 5.56, 7.73], [1.34, 5.18, 4.41], [8.47, 1.51, 5.98], [5.12, 1.22, 2.18], [0.3, 0.77, 4.39], [4.27, 8.59, 8.13]], "O": [[5.05, 9.86, 2.31], [7.44, 5.66, 8.24], [8.93, 5.81, 5.84], [7.88, 7.48, 10.43], [4.09, 7.19, 3.52], [1.94, 6.03, 7.41], [6.04, 3.27, 1.32], [6.19, 8.82, 8.24], [7.64, 9.95, 2.55], [5.04, 3.52, 7.82], [4.72, 0.72, 0.43], [2.4, 10.11, 1.42], [5.84, 4.51, 3.7], [3.91, 9.76, 9.62], [3.25, 1.6, 9.03], [6.29, 1.72, 6.24], [2.94, 4.21, 4.55], [4.01, 2.8, 2.74], [3.67, 7.56, 5.99], [10.09, 4.89, 3.57], [3.98, 7.86, 0.89], [0.35, 9.79, 3.12], [3.71, 1.58, 4.99], [7.73, 2.67, 7.98], [10.16, 3.68, 8.19], [6.54, 1.38, 3.49], [3.17, 9.67, 4.46], [1.74, 0.23, 6.17], [6.65, 7.63, 2.57], [1.49, 2.09, 3.69], [10.34, 1.71, 6.43], [10.61, 10.64, 0.58], [4.24, 10.24, 6.75], [8.53, 8.38, 4.85], [8.77, 9.78, 9.53], [5.7, 8.87, 4.61], [5.76, 1.04, 8.68], [8.49, 7.86, 7.4], [4.11, 6.67, 8.61], [6.39, 6.34, 6.07], [8.2, 4.94, 1.72], [2.93, 4.44, 9.34], [4.42, 5.35, 1.66], [1.73, 6.66, 9.99], [1.85, 8.6, 7.36], [2.08, 6.39, 2.03], [10.4, 9.42, 6.22], [0.5, 10.42, 8.64], [0.53, 8.24, 0.96], [10.58, 5.63, 0.93], [1.16, 7.08, 5.08], [9.05, 0.83, 4.19], [0.15, 4.15, 5.72], [1.94, 3.01, 7.16], [9.43, 7.18, 2.64], [8.43, 1.8, 1.75], [8.26, 3.39, 5.06], [9.57, 1.55, 9.57], [8.35, 3.72, 10.23], [8.02, 10.39, 6.67]], "Si": [[8.0, 0.86, 2.99], [7.81, 6.4, 6.85], [6.26, 9.11, 3.04], [4.11, 8.39, 4.64], [9.4, 4.48, 5.05], [4.38, 0.63, 9.57], [3.28, 0.15, 5.63], [9.55, 5.66, 2.21], [2.69, 5.95, 8.9], [1.08, 6.75, 0.76], [2.07, 7.28, 6.4], [0.92, 9.93, 7.19], [5.06, 4.05, 2.35], [3.69, 6.76, 1.97], [0.87, 9.75, 1.58], [8.99, 2.89, 8.99], [6.15, 2.32, 7.73], [10.03, 0.02, 9.77], [0.38, 3.04, 6.94], [8.79, 9.08, 6.23], [2.9, 2.71, 4.04]]}}, "density": {"method": "The volume that VASP's r²SCAN+rVV10 gave after the learned potential's quench.", "known_error": "It was 4% from the measured density (root mean square) in 45 oxide glasses and dense films.", "g_per_cm3": 2.65}, "thermal_conductivity": {"method": "Calculated by the harmonic theory of Allen and Feldman, in r²SCAN+rVV10 without spin, by our plane-wave PAW DFT code. That relaxed the cell's atoms again at its volume, to 0.003 eV/Å, and found its force constants by perturbation theory, at 500 eV and Γ. They were interpolated to 4×4×4 wavevectors, with the long-ranged forces of the Born charges. A mode's diffusivity sums its couplings to the others by the heat flux, and we gave that sum's delta function a Gaussian's standard deviation of 1.5 meV, which is four spacings of the lower half of the modes. The modes have Bose–Einstein statistics, and the structure is frozen at every temperature. Anharmonicity, the long free paths of sound waves, any electrons' heat and a film's interfaces are left out.", "known_error": "It usually reads low, and it failed its check on films. For about 55 bulk oxide glasses at room temperature, it gave a median 0.8 of the measured value, and 0.65 to 1.1 for eight in ten. About a quarter of those were measured as diffusivities, which we multiplied by our own heat capacities. For 19 oxide and nitride films the median was 0.8 too, but that range was 0.5 to 1.6, and it predicted the changes between one laboratory's films no better than assuming none. In–Zn and In–Ga–Zn oxides read 0.45 to 0.75, and no oxide of Hf or Zr could be checked. Other temperatures are nearly unchecked, and the cold values can be much lower still, as Si₃N₄'s was at 100 K.", "at_300_k_w_per_m_k": 1.07, "along_x_y_and_z_at_300_k_w_per_m_k": [1.04, 1.17, 0.99], "by_temperature_w_per_m_k": {"100 K": 0.504, "150 K": 0.727, "200 K": 0.881, "250 K": 0.989, "300 K": 1.07, "400 K": 1.17, "500 K": 1.23, "600 K": 1.27}}, "dielectric_response": {"method": "Perturbation theory in r²SCAN+rVV10 by our DFT code, on a shifted 2×2×2 mesh, with the ions' part from the harmonic modes at Γ. One soft mode can dominate that part in a cell.", "known_error": "These weren't themselves checked against measurements. In 356 oxide cells both constants were a median 2% above those of a method in VASP, whose static constant erred by about 25% against measured oxides. That one was 1.6 to 1.8 times too high for five of nine films with much La or Zr, and only 0.4 to 0.6 of the four highest measured constants, those of Nb₂O₅, SrTa₂O₆, LaLuO₃ and a bismuth borate.", "electronic_dielectric_constant": 2.46, "static_dielectric_constant": 6.59, "mean_born_charges_e": {"Al": 2.69, "Mg": 2.02, "O": -1.68, "Si": 3.13}}, "run_times": ["r²SCAN+rVV10 relaxation, perturbation theory with a field and Allen–Feldman sums in our DFT code (97 atoms): 410 s on 16 vCPUs (AMD EPYC)."]}